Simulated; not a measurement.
{"formula": "V3Ni", "space_group": "Pm-3n", "property": "a calculation that gave no result", "of": {"calculation": "a slab", "settings": {"faces": 3, "most_electrons": 2100, "hybrid_electrons": 1200, "states": true, "thickness": 12, "hybrid": false}, "face": "(2 1 1)"}, "method": {"name": "a slab, for the crystal as relaxed in r²SCAN", "program": "dft"}, "caution": "The crystal's structure or ground state is in some doubt; see the notes after the results.", "structure": {"cell": {"a": 4.641}, "sites": [["V", "6c", 0.25, 0, 0.5], ["Ni", "2a", 0, 0, 0]], "relaxed_in": "r²SCAN", "starting_structure": "a calculated one from the Materials Project"}, "ground_state": {"method": "r²SCAN", "program": "dft", "energy_above_hull_meV_per_atom": 0, "magnetic_order": "antiferromagnetic"}, "notes_on_the_results": {"notes": ["The slab of (2 1 1) gave no values. A run needed more time or memory than it was given.", "The remaining notes are on the crystal's structure and ground state.", "DFT often gives a metal weak moments that the real one lacks, so this one's may not be real."]}, "run_times": {"this_calculation": ["The learned potential PET-OMat, first guess at the structure, which DFT may not use (8 atoms): 8 s on 4 vCPUs (Intel Xeon).", "The learned potential PET-OMat, screening and relaxations of candidate slabs, 3 runs (at most 96 atoms): from 41 s (1 face) to 1.7 min (8 faces) on 16 vCPUs, summing to 3.5 min.", "r²SCAN relaxation in a fixed cell, with its SCF unconverged, 5 runs (spin-polarised, cell with vacuum): from 8.3 min (24 atoms, 64 k-points) to 92 min (48 atoms, 36 k-points) on 16 vCPUs, summing to 2.9 h.", "r²SCAN relaxation in a fixed cell, unfinished (48 atoms, 30 k-points, spin-polarised, cell with vacuum): 5.0 h on 32 vCPUs (AMD EPYC).", "r²SCAN relaxation in a fixed cell, 4 runs (spin-polarised, cell with vacuum): from 2.2 h (32 atoms, 48 k-points, 5 steps) to 3.3 h (24 atoms, 64 k-points, 13 steps) on 32 vCPUs, summing to 11 h.", "r²SCAN single point, 7 runs (spin-polarised): from 1.8 min (8 atoms, 2,016 k-points) to 34 min (48 atoms, 81 k-points, cell with vacuum) on 16 vCPUs (AMD EPYC), summing to 1.7 h.", "Together these used 574 vCPU-hours."]}}